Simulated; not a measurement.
{"formula": "LiV3O8", "space_group": "P2_1/m", "property": "the optical frequencies, with the atoms that move in each", "method": {"name": "lattice dynamics at Γ, starting from the crystal as relaxed in LDA", "program": "our DFT code", "run_in": "LDA", "as_run": ["Our DFT code calculated the vibrations at Γ by perturbation theory in LDA, for the relaxed crystal."], "in_general": "The harmonic frequencies at the zone centre of the primitive cell are calculated in the ground state's own method and magnetic order, for a metal or an insulator. They leave out the longitudinal shift, anharmonicity and the rest of the zone, so they can't show that a crystal is stable. Against 15 or more crystals' measurements, r²SCAN's and HSE06's highest frequency was typically 2 or 3% off, more if soft. Our DFT code gives the force constants, or VASP the forces on displaced atoms, from which our own scripts take them. The scripts impose the crystal's symmetry and the acoustic sum rule, and find the modes."}, "notes": ["Our DFT code calculated the vibrations at Γ by perturbation theory in LDA, for the relaxed crystal."], "caution": "Some of these results are doubtful; see the notes after them.", "structure": {"cell": {"a": 6.497, "b": 3.515, "c": 11.49, "beta": 104}, "sites": [["Li", "2e", 0.1863, 0.25, 0.181], ["V", "2e", 0.6979, 0.25, 0.0392], ["V", "2e", 0.7296, 0.25, 0.3064], ["V", "2e", 0.8676, 0.25, 0.5814], ["O", "2e", 0.0534, 0.25, 0.4294], ["O", "2e", 0.1812, 0.25, 0.6753], ["O", "2e", 0.3919, 0.25, 0.9578], ["O", "2e", 0.5006, 0.25, 0.2158], ["O", "2e", 0.6633, 0.25, 0.4509], ["O", "2e", 0.7596, 0.25, 0.6921], ["O", "2e", 0.8281, 0.25, 0.9371], ["O", "2e", 0.8803, 0.25, 0.1752]], "relaxed_in": "LDA", "starting_structure": "a calculated one from the Materials Project"}, "values": {"lowest_optical_vibration_at_Γ_in_cm⁻¹": -43, "highest_vibration_at_Γ_without_the_longitudinal_shift_in_cm⁻¹": 1051}, "notes_on_the_results": {"notes": ["Optical vibrations at Γ in cm⁻¹, each with the element that has the largest share of its kinetic energy: 43i (93% Li), 42i (93% Li), 63 (76% V), 73 (56% O), 76 (69% V), 84 (50% V), 105 (69% V), 127 (62% V), 146 (71% V), 149 (51% O), 156 (53% V), 176 (62% V), 194 (55% O), 199 (82% Li), 200 (65% Li), 208 (87% O), 218 (54% O), 222 (62% O), 227 (65% O), 234 (76% O), 234 (65% O), 235 (85% O), 237 (99% O), 238 (72% O), 254 (79% O), 258 (79% O), 264 (88% O), 265 (66% O), 276 (75% O), 280 (76% O), 280 (69% O), 280 (69% O), 312 (94% O), 312 (92% O), 315 (84% O), 319 (71% O), 321 (88% O), 327 (73% O), 350 (55% O), 382 (79% O), 383 (80% O), 410 (68% Li), 423 (59% Li), 453 (68% O), 474 (80% O), 480 (89% O), 481 (92% O), 491 (92% O), 518 (89% O), 533 (84% O), 540 (94% O), 550 (96% O), 552 (84% O), 578 (77% O), 604 (69% O), 639 (65% O), 651 (97% O), 685 (98% O), 729 (87% O), 732 (81% O), 750 (96% O), 807 (75% O), 829 (83% O), 974 (76% O), 984 (76% O), 998 (75% O), 1009 (75% O), 1040 (74% O), 1051 (74% O). In a polar crystal these are the transverse frequencies.", "The lowest frequency is too near zero to tell whether the crystal would distort, since for such a vibration a real one under 47 cm⁻¹ can't be told from an imaginary one.", "With an imaginary vibration, no element's frequency in step with its copies is given, nor the root mean square of all."], "on_the_method": {"caveats": ["The lowest frequency is too near zero to tell whether the crystal would distort, since for such a vibration a real one under 47 cm⁻¹ can't be told from an imaginary one."]}}, "run_times": {"this_calculation": ["Our DFT code, LDA DFPT Γ-point phonons with their ground state (24 atoms, 60 k-points): 31 s on 16 vCPUs (AMD EPYC)."]}}